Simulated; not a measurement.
{"formula": "Y6MgTe8", "space_group": "Fm-3m", "property": "relaxed structure and formation energy", "method": {"name": "r²SCAN+rVV10", "program": "dft"}, "notes": ["A learned potential took the relaxation's first steps, and DFT finished it. No distortion of lower symmetry was looked for, except any that an order of spins or orbitals brings, so the crystal may be unstable against one.", "The values with spin–orbit coupling rest on a further run, with no atom moved. All the others leave it out.", "The hull is built from a list of measured and predicted phases of these elements, in the same method. Most of those were relaxed by a learned potential and then loosely by DFT, which in a few left the potential's cell as it was.", "In our tests the cohesive energies of 22 transition metals missed by 0.4 eV per atom on average, and a compound carries its elements' errors in proportion.", "The states at the Fermi level are averaged over about 0.1 eV.", "A label such as Te1 counts that element's sites, in the structure's order.", "The formation energy is relative to hcp Y (ferromagnetic in r²SCAN+rVV10, unlike the real metal; the moments lower that metal by about 40 meV per Y atom), hcp Mg and trigonal Te.", "Our list of phases has no other structure of this formula, so none was compared."], "values": {"formation_energy_eV_per_atom": -1.538, "energy_above_hull_meV_per_atom": 35, "cohesive_energy_eV_per_atom": 4.73, "band_gap_eV": 0.0, "states_at_fermi_level_per_eV_per_atom": 0.28, "unenhanced_sommerfeld_coefficient_mJ_per_K2_per_mol_of_atoms": 0.67, "density_g_per_cm3": 5.73, "volume_Å3_per_atom": 30.49, "magnetic_order": "none", "formation_energy_with_spin_orbit_eV_per_atom": -1.529, "band_gap_with_spin_orbit_eV": 0.0, "states_at_fermi_level_with_spin_orbit_per_eV_per_atom": 0.28, "dimensions_of_bonding": 3, "is_polar": false, "nearest_neighbours_Å": {"Mg–Te": 3.02, "Y–Te": 3.06}, "neighbours": {"Y": "6 Te at 3.06 Å [YTe₆ octahedron]", "Mg": "6 Te at 3.02 Å [MgTe₆ octahedron]", "Te1": "6 Y at 3.06 Å", "Te2": "1 Mg at 3.02 Å and 4 Y at 3.06 Å"}, "lowest_mixture_of_other_formulas": [{"formula": "Y5Te6", "space_group": "C2/m", "share_of_atoms": 0.88, "formation_energy_eV_per_atom": -1.663, "structure_is_from": "Alexandria"}, {"formula": "MgTe", "space_group": "P6_3mc", "share_of_atoms": 0.107, "formation_energy_eV_per_atom": -1.029, "structure_is_from": "the Materials Project"}, {"formula": "Mg", "share_of_atoms": 0.013}], "energy_above_that_mixture_meV_per_atom": 35}, "structure": {"cell": {"a": 12.23}, "sites": [["Y", "24d", 0, 0.25, 0.25], ["Mg", "4a", 0, 0, 0], ["Te", "8c", 0.25, 0.25, 0.25], ["Te", "24e", 0.2465, 0, 0]], "relaxed_in": "r²SCAN+rVV10", "before_relaxation": {"source": "a calculated one from the Alexandria database", "space_group": "Fm-3m", "cell": {"a": 12.311}, "sites": [["Y", "24d", 0, 0.25, 0.25], ["Mg", "4a", 0, 0, 0], ["Te", "8c", 0.25, 0.25, 0.25], ["Te", "24e", 0.2461, 0, 0]]}}, "notes_on_the_results": {"notes": ["Through its 6 Te, Y shares edges with 8 Y and 2 Mg, and corners with 6 Y (Y–Te–Y 178 to 180°). Through its 6 Te, Mg shares edges with 12 Y.", "No lower state came from starting with parallel spins. The first, coarse run had moments, which died in the relaxation."], "on_the_method": {"known_error": "On compounds with a large volume per atom in our tests, it missed measured formation enthalpies by 0.06 eV per atom and volumes by 1.7% on average. Its competing phases and elements may have used any of our builds. Put on one zero, their energies agreed within 0.13 meV per atom in nine of ten, but about one magnetic run in fifty ended in another state."}}, "run_times": {"relaxation_and_ground_state": ["The learned potential PET-MAD, first guess at the structure, which DFT may not use (15 atoms): 12 s on 4 vCPUs (AMD EPYC).", "r²SCAN+rVV10 single point, 5 runs (15 atoms): from 9 s (4×4×4 k-mesh, light settings) to 21 s (4×4×4 k-mesh, spin-polarised, light settings) on 4 vCPUs, summing to 81 s.", "r²SCAN+rVV10 relaxation, 2 runs (15 atoms, 5×5×5 k-mesh, spin-polarised, 5 steps): 13 to 15 s each on 16 vCPUs (AMD EPYC).", "r²SCAN+rVV10 single point with band energies (15 atoms, 5×5×5 k-mesh, bands at 29 k-points): 8 s on 16 vCPUs (AMD EPYC).", "r²SCAN+rVV10 single point with density of states (15 atoms, 4×4×4 k-mesh, 8×8×8 k-mesh for the density of states): 9 s on 16 vCPUs (AMD EPYC).", "r²SCAN+rVV10+SOC single point with density of states (15 atoms, 4×4×4 k-mesh, 8×8×8 k-mesh for the density of states): 23 s on 16 vCPUs (AMD EPYC).", "Together these used 24 vCPU-minutes."]}}